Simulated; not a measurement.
{"formula": "MgZrNi", "space_group": "Cmcm", "property": "Bader charges", "method": {"name": "r²SCAN, with Bader's analysis of the density", "program": "our DFT code", "known_error": "In our tests on over 100 crystals, our DFT code's and VASP's mean charges of an element differed by 0.01 e in the median, and by about 0.3 e at most, in perchlorates, where our DFT code's match a calculation with all the electrons."}, "notes": ["A Bader charge is not an oxidation state: in a salt it's usually smaller, and in an alloy it also counts how the atoms share the space.", "Our own script averages the atoms' charges, and gives any maximum of the density on a bond between two like atoms of a non-metal or metalloid to those atoms.", "Electrons between the atoms, as in an electride, count as an atom's unless the density has a maximum there."], "values": {"mean_charges_e": {"Mg": 0.55, "Zr": 1.24, "Ni": -1.78}, "mean_basin_volumes_Å3": {"Mg": 16.5, "Zr": 17.4, "Ni": 21.6}}, "structure": {"cell": {"a": 3.276, "b": 16.929, "c": 4.007}, "sites": [["Mg", "4c", 0, 0.2019, 0.25], ["Zr", "4c", 0, 0.4186, 0.25], ["Ni", "4c", 0, 0.0455, 0.25]], "relaxed_in": "r²SCAN", "starting_structure": "a calculated one from the Alexandria database"}, "ground_state": {"method": "r²SCAN", "program": "our DFT code", "energy_above_hull_meV_per_atom": 9, "magnetic_order": "none"}, "notes_on_the_results": {"notes": ["The remaining notes are on the crystal's structure and ground state.", "The crystal's relaxation began in space group P2_1/m with 6 atoms in the primitive cell, and ended within 0.03 Å of the higher symmetry of space group Cmcm."]}, "run_times": {"this_property": ["Our DFT code, r²SCAN single point with Bader charges (6 atoms, 780 k-points): 42 s on 4 vCPUs (AMD EPYC)."]}}